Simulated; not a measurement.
{"formula": "Na3NpF8", "space_group": "I4/mmm", "property": "Bader charges", "method": {"name": "r²SCAN+U (U = 1 eV on Np), with Bader's analysis of the density", "program": "our DFT code", "known_error": "In our tests on over 100 crystals, our DFT code's and VASP's mean charges of an element differed by 0.01 e in the median, and by about 0.3 e at most, in perchlorates, where our DFT code's match a calculation with all the electrons."}, "notes": ["A Bader charge is not an oxidation state: in a salt it's usually smaller, and in an alloy it also counts how the atoms share the space.", "Our own script averages the atoms' charges, and gives any maximum of the density on a bond between two like atoms of a non-metal or metalloid to those atoms.", "The values leave out spin–orbit coupling.", "The remaining notes are on the crystal's structure and ground state.", "The ground state's moments on neptunium are the spins alone, without the orbital moments that spin–orbit coupling brings. The real moments on neptunium, and their order, may be quite different, or they may vanish.", "r²SCAN+U can choose the wrong magnetic order, or give one to a crystal that really has none."], "caution": "The crystal's structure or ground state is in some doubt; see the notes after the results.", "structure": {"cell": {"a": 5.398, "c": 10.734}, "sites": [["Na", "2a", 0, 0, 0], ["Na", "4d", 0, 0.5, 0.25], ["Np", "2b", 0, 0, 0.5], ["F", "16m", 0.234, 0.234, 0.3831]], "relaxed_in": "r²SCAN+U (U = 1 eV on Np)", "starting_structure": "a calculated one, made by putting other elements into a structure from the Materials Project or the Crystallography Open Database and relaxing it with the learned potential PET-OMat"}, "values": {"mean_charges_e": {"Na": 0.92, "Np": 3.08, "F": -0.73}, "mean_basin_volumes_Å3": {"Na": 8.0, "Np": 14.1, "F": 14.6}}, "ground_state": {"method": "r²SCAN+U", "program": "our DFT code", "energy_above_hull_meV_per_atom": 0, "magnetic_order": "ferromagnetic", "kind_of_order_is_decided_in_this_method": false}, "notes_on_the_results": {"notes": ["The remaining notes are on the crystal's structure and ground state.", "The magnetic order is undecided, since the lowest states are too close to rank with confidence.", "The gap depends on the order: in r²SCAN+U and on the same k-points, another state, with opposed spins and no net moment, has a gap that is 0.09 eV wider."]}, "run_times": {"this_property": ["Our DFT code, r²SCAN+U single point with Bader charges (12 atoms, 256 k-points, spin-polarised): 27 s on 4 vCPUs (AMD EPYC)."]}}